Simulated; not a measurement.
{"formula": "Cu7Ag", "space_group": "P4/mmm", "property": "Bader charges", "method": {"name": "r²SCAN, with Bader's analysis of the density", "program": "our DFT code", "known_error": "In our tests on over 100 crystals, our DFT code's and VASP's mean charges of an element differed by 0.01 e in the median, and by about 0.3 e at most, in perchlorates, where our DFT code's match a calculation with all the electrons."}, "notes": ["Sites are numbered by element in the order of the structure's list, and are given only where an element's atoms differ by 0.05 e or more.", "A Bader charge is not an oxidation state: in a salt it's usually smaller, and in an alloy it also counts how the atoms share the space.", "Our own script averages the atoms' charges, and gives any maximum of the density on a bond between two like atoms of a non-metal or metalloid to those atoms.", "Electrons between the atoms, as in an electride, count as an atom's unless the density has a maximum there."], "values": {"mean_charges_e": {"Cu": 0.01, "Ag": -0.09}, "charges_of_unlike_sites_e": {"Cu1": 0.0, "Cu2": 0.0, "Cu3": 0.0, "Cu4": 0.05}, "mean_basin_volumes_Å3": {"Cu": 11.7, "Ag": 15.5}}, "structure": {"cell": {"a": 2.639, "c": 14.022}, "sites": [["Cu", "1a", 0, 0, 0], ["Cu", "2g", 0, 0, 0.238], ["Cu", "2h", 0.5, 0.5, 0.119], ["Cu", "2h", 0.5, 0.5, 0.3568], ["Ag", "1b", 0, 0, 0.5]], "relaxed_in": "r²SCAN", "starting_structure": "a calculated one from the Open Quantum Materials Database"}, "ground_state": {"method": "r²SCAN", "program": "our DFT code", "energy_above_hull_meV_per_atom": 50, "magnetic_order": "none"}, "run_times": {"this_property": ["Our DFT code, r²SCAN single point with Bader charges (8 atoms, 900 k-points): 29 s on 4 vCPUs (AMD EPYC)."]}}